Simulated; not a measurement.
{"material": "amorphous Si₆₀B₂₃Al₁₇ oxynitride with 35% N", "family": "silicate glasses and oxynitrides", "design": {"base": "Si", "second": "Al", "second_percent": 17, "third": "B", "third_percent": 23, "fourth": null, "fourth_percent": 0, "nitrogen": 35}, "nominal_atomic_percent": {"Al": 6.71, "B": 9.08, "N": 21.18, "O": 39.33, "Si": 23.7}, "method": "The learned potential PET-MAD-S 1.6 cooled 6 melts of about 99 atoms (starting temperature 4100 to 4500 K) at 110 to 120 K/ps, with its pressure corrected to DFT's, to 45% of their starting temperature, and then to 300 K in a few ps. r²SCAN+rVV10 then relaxed each glass's atoms and volume at 0 K. Springs kept the hot anions from pairing. So fast a quench leaves more disorder than a real glass has, and the composition may really crystallise or unmix. VASP then calculated the cells in r²SCAN+rVV10 at one k-point, without spin. A cell counts as relaxed if no force is over 0.15 eV/Å. A learned potential proposes how the ions follow a strain or a field, and directions in which it slides are pinned. That can leave one cell's modulus a fifth too high. The moduli are Voigt's averages, an upper bound. Neighbours are counted within 1.32 times the cation's usual distance to its three nearest anions, and their means are over the cations. The mean bond length averages each kind of bond's median. The formation energy is from the elements' crystals and molecules, whose runs had their own cutoff and k-meshes, with no correction. The electrons' responses are plain r²SCAN's. The spectrum is of independent electrons on a finer mesh, with the empty bands raised by HSE06's shift. Tauc's line is fitted where α is 30,000 to 200,000 per cm, and no gap is given where it ends well below the cells' lowest transitions. The index is at 633 nm, from ε∞ in a finite field, with that spectrum's dispersion.", "check_against_measurements": {"summary": "Against measurements on dense films and bulk glasses of oxides and oxynitrides, this method's mean error, and its root-mean-square error in a change, were: density 1% low and 5% (45 cases); Young's modulus 18% low and 21% (29 cases); index 1% high and 3% (34 cases); dielectric constant κ 3% low and 37% (76 cases); Tauc gap 13% low and 23% (31 cases, and 1 with no value). Over amorphous materials of all sorts, they were 1% high and 2% for 50 bond lengths, and 1% high and 13% for 53 coordination numbers. No formation energy or thermal conductivity was compared.", "properties": {"density": {"bar": "met", "least_change_taken_as_resolved": "12%"}, "Young's modulus": {"bar": "missed, with an error in a change of 21% (23% among films), against a bar of 11% and 64% for predicting no change", "least_change_taken_as_resolved": "26%"}, "refractive index": {"bar": "missed, with an error in a change of 4.1% among films, against a bar of 3.5% and 19% for predicting no change", "least_change_taken_as_resolved": "7%"}, "dielectric constant κ": {"bar": "missed, with an error in a change of 37% (45% among films), against a bar of 15% and 90% for predicting no change", "least_change_taken_as_resolved": "57%"}, "Tauc gap": {"bar": "missed, with an error in a change of 23%, against a bar of 9% and 39% for predicting no change", "least_change_taken_as_resolved": "26%"}, "mean bond length": {"bar": "missed, with an error in a change of 2.7% among films, against a bar of 2% and 22% for predicting no change", "least_change_taken_as_resolved": "4%"}, "mean coordination number": {"bar": "missed, with an error in a change of 13% (15% among films), against a bar of 10% and 69% for predicting no change", "least_change_taken_as_resolved": "17%"}}}, "caution": "Some of these results are doubtful; see the notes after them.", "density_g_per_cm3": {"mean": 2.557, "standard_error": 0.036, "cells": 6}, "youngs_modulus_gpa": {"mean": 115.866, "standard_error": 3.757, "cells": 6}, "refractive_index": {"mean": 1.682, "standard_error": 0.01, "cells": 4}, "static_dielectric_constant": {"mean": 5.672, "standard_error": 0.153, "cells": 4}, "tauc_gap_ev": {"mean": 5.477, "standard_error": 0.114, "cells": 4}, "mean_coordination": {"mean": 3.766, "standard_error": 0.012, "cells": 6}, "mean_bond_length_angstrom": {"mean": 1.65, "standard_error": 0.003, "cells": 6}, "formation_energy_ev_per_atom": {"mean": -2.165, "standard_error": 0.008, "cells": 6}, "reuss_lower_bound_on_youngs_modulus_gpa": 103.879, "neighbours": {"Al": {"N": {"number": 1.65, "median_distance_angstrom": 1.881}, "O": {"number": 2.45, "median_distance_angstrom": 1.769}}, "B": {"N": {"number": 1.556, "median_distance_angstrom": 1.448}, "O": {"number": 1.315, "median_distance_angstrom": 1.374}}, "N": {"Al": {"number": 0.524, "median_distance_angstrom": 1.881}, "B": {"number": 0.667, "median_distance_angstrom": 1.448}, "Si": {"number": 1.825, "median_distance_angstrom": 1.72}}, "O": {"Al": {"number": 0.419, "median_distance_angstrom": 1.769}, "B": {"number": 0.303, "median_distance_angstrom": 1.374}, "Si": {"number": 1.436, "median_distance_angstrom": 1.63}}, "Si": {"N": {"number": 1.631, "median_distance_angstrom": 1.72}, "O": {"number": 2.383, "median_distance_angstrom": 1.63}}}, "spectrum": {"note": "Near and below the gap it includes the defect states that so fast a quench leaves.", "photon_energy_ev": [4.5, 5.0, 5.5, 6.0, 6.5, 7.0, 7.5, 8.0, 8.5], "epsilon_2": [0.002, 0.006, 0.031, 0.131, 0.268, 0.531, 0.901, 1.27, 1.7]}, "notes_on_the_results": {"known_limit": "Over the 6 cells of amorphous Si₆₀B₂₃Al₁₇ oxynitride with 35% N, 8 of the 54 B atoms have only two neighbours. The learned potential's fast quench often leaves such atoms, so boron's coordination here, and the properties that depend on it, needn't be a real glass's.", "remarks": ["HSE06's highest filled and lowest empty levels at Γ, which may be a defect's, lie 4.91, 4.51, 4.93, 5.05 eV apart in the cells. It puts the six levels on each side of the gap 0.96 eV further apart, on average, than r²SCAN does.", "Tauc's line is fitted to the cells' mean r²SCAN spectrum of independent electrons, raised by that much, where α is 30,000 to 200,000 cm⁻¹. α first reaches 10,000 cm⁻¹ at 5.80 eV and 100,000 cm⁻¹ at 7.10 eV.", "The cells' own indices are 1.668, 1.677, 1.673, 1.710, and those cells' mean density is 2.540 g/cm³."]}, "run_times": ["melt and quench on the learned potential PET-MAD-S 1.6 (with VASP's single points, to correct its pressure), 6 runs (96 to 104 atoms): 4,041 to 5,951 s each on 4 vCPUs (AMD EPYC).", "r²SCAN+rVV10 relaxation in VASP, 6 runs (96 to 104 atoms): 115 to 322 s each on 16 vCPUs (AMD EPYC, Intel Xeon).", "r²SCAN response to a field in VASP, 4 runs (96 to 101 atoms): 503 to 702 s each on 16 vCPUs (AMD EPYC).", "r²SCAN+rVV10 force constants in VASP, 4 runs (96 to 101 atoms): 294 to 602 s each on 16 vCPUs (AMD EPYC, Intel Xeon).", "r²SCAN+rVV10 elastic constants in VASP, 6 runs (96 to 104 atoms): 373 to 671 s each on 16 vCPUs (AMD EPYC, Intel Xeon).", "HSE06 levels in VASP, 4 runs (96 to 101 atoms): 61 to 114 s each on 16 vCPUs (AMD EPYC, Intel Xeon).", "r²SCAN optical spectrum in VASP, 4 runs (96 to 101 atoms): 239 to 571 s each on 16 vCPUs (AMD EPYC, Intel Xeon)."]}